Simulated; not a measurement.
{"formula": "Nd2Hf2O5S2", "space_group": "I4/mmm", "property": "band gap", "method": {"name": "HSE06, without phonons or spin–orbit coupling, but for the values that name the coupling", "program": "our DFT code", "known_error": "In our tests on six semiconductors with 4f electrons in the core, HSE06's gap was narrower than the measured one, mostly an edge of absorption, by 0.35 eV on average and by up to 0.6."}, "notes": ["Real 4f levels can lie within the gap, and absorb light below it.", "Coordinates of k are in the reciprocal axes of the conventional cell.", "The remaining notes are on the crystal's structure and ground state.", "Nd is calculated as trivalent, with its 4f electrons held in the core, so their moment and levels are left out. Its PAW file is pslibrary's, regenerated with an added f projector that was set by agreement with VASP.", "The ground state's values with spin–orbit coupling are our DFT code's without it, plus the changes that VASP finds in r²SCAN, since our DFT code can't add it with our PAW files that hold 4f electrons in the core."], "values": {"band_gap_eV": 3.35, "gap_type": "direct", "valence_top_at": "zone-boundary point k = (0, 0, 1)", "conduction_bottom_at": "zone-boundary point k = (0, 0, 1)", "least_direct_gap_eV": 3.35, "band_gap_with_spin_orbit_eV": 3.27, "least_direct_gap_with_spin_orbit_eV": 3.27}, "structure": {"cell": {"a": 3.983, "c": 23.953}, "sites": [["Nd", "4e", 0, 0, 0.3293], ["Hf", "4e", 0, 0, 0.0809], ["O", "2a", 0, 0, 0], ["O", "8g", 0, 0.5, 0.1037], ["S", "4e", 0, 0, 0.2053]], "relaxed_in": "r²SCAN", "starting_structure": "a calculated one from the Alexandria database"}, "ground_state": {"method": "r²SCAN", "program": "our DFT code", "energy_above_hull_meV_per_atom": 0, "band_gap_eV": 2.81, "band_gap_with_spin_orbit_eV": 2.73, "magnetic_order_without_4f_moments": "none"}, "notes_on_the_results": {"notes": ["The valence bands are as high at Γ, to within 0.01 eV.", "The gap with spin–orbit coupling is HSE06's, less the 0.08 eV that the coupling takes from the gap in VASP's r²SCAN on this structure. That is only an estimate. The least direct gap with it is estimated in the same way. The coupling can't be added in our DFT code, since our PAW files with 4f electrons in the core are only scalar-relativistic."]}, "run_times": {"this_property": ["Our DFT code, HSE06 single point with band energies (11 atoms, 49 k-points, bands at 1 k-point): 70 s on 16 vCPUs (Intel Xeon)."]}}